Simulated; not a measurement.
{"subject": "Diffusion of Ti in place of Ni, with one Ni vacancy, along the coincidence interface of NiAl(110) with O-terminated α-quartz SiO2(0001)", "series": ["Vacancies, alone or with a guest, diffusing along the coincidence interface of NiAl(110) with O-terminated α-quartz SiO2(0001), in which the moving element changes", "Diffusion of Ti in place of Ni, with one Ni vacancy, along interfaces of NiAl (CsCl type), in which the liner or cap changes"], "method": "Plane-wave PAW r²SCAN, at a cutoff of 540 eV, with no spin–orbit coupling, zero-point energy, tunnelling or entropy. The periodic cell has 320 sites and one defect, 8.6 Å from its images. Its size is fixed, as are the atoms at its second interface, 12.1 Å away through the NiAl and 10.9 Å on the other side. The perfect crystal's cell has 128 sites, and meshes that are about as dense. A learned potential proposed the defect's forms and the hops between them, some of several atoms at once, from 4.5 Å into the NiAl, where heights are negative, to 1.0 Å beyond the interface. The guest wasn't tried on the sites of the SiO2 or inside that, where it may lie lower. An optimiser of ours then relaxed on r²SCAN's forces the forms that might be lowest, and the forms and saddles of the lowest routes, aiming at 0.03 eV/Å, on 2 k-points and with a Gaussian smearing of 0.25 eV. Those runs had no spin. It passed by those of the host's hops that the potential, corrected by the case's DFT results, put about 0.3 eV or more under their route's top. For some lesser hop it found only a path that stays under the route's top, and no saddle. Hops in which atoms pass from site to site in a ring round the cell, or that take an antisite about half its width from the rest of the defect, were left out. Each relaxed hop was traced from end to end, in steps that move no atom by more than about 1 Å, so a short one may have no points but its ends and its top. No frequencies were calculated. Each energy is a single point on 14 k-points, with a search for lower electronic states, extrapolated from a smearing of 0.15 eV. There the program solves a few k-points and interpolates to the rest, and the search's trials take a coarser mesh. The other methods are such single points on r²SCAN's deciding structures, on 14 k-points, scaled to their own volume of NiAl: PBEsol (510 eV, lengths × 0.9993) and RPBE (510 eV, lengths × 1.0186). Lengths, charges and moments are r²SCAN's. A route is a chain of hops that carries Ti on without end, at least partly along the named direction, and its migration barrier is its highest point over that defect's lowest form. A guest and its vacancy or extra atom travel together, within about half the cell's width, so routes on which they part are left out. Of the host's atoms only Ni was sent from site to site, so forms and routes with antisites weren't sought, though any that turned up count. They could raise or lower the barrier. Each migration barrier counts from the lowest state in its own cell, so where the interface binds the mover it can have a higher one than the crystal and still carry more.", "known_errors": "In random cases without a gap, a second search, twice as hard and on another potential, changed the easiest direction's value by 0.03 eV on average (2% of the mean value), and by over 0.1 eV in 4 of 32, and the other direction's by 0.02 eV on average (1% of the mean value), and by over 0.1 eV in 3 of 32. In tests, mostly of metals' grain boundaries, a new search in a cell of about twice the area changed the easiest direction's value by 0.15 eV on average (8% of the mean value), and by over 0.1 eV in 7 of 12, and the other direction's by 0.13 eV on average (6% of the mean value), and by over 0.1 eV in 3 of 11. One ordered boundary or interface at 0 K isn't a real one, which is more disordered and has many routes. ", "lab_check": "This sort missed its lab check, of activation energies along wires' interfaces. Differences between liners or caps were off by 0.39 eV, or 128% of their measured size. Real liners and caps are often amorphous, and ours are crystals.", "clean_interface": {"method": "r²SCAN", "surface_cells_of_wire_and_partner": [15, 8], "angle_between_their_shortest_lattice_vectors_deg": 30.0, "wire_strain_percent": 0, "partner_principal_strains_percent": [2.9, 0.8], "wire_thickness_A": 12.1, "partner_thickness_A": 10.9, "wire_atoms_in_a_full_layer": 30, "wire_atoms_added_at_the_interface": 4, "wires_outer_layers": [{"atoms": 5, "spacing_from_the_partners_first_layer_A": 0.46}, {"atoms": 29, "spacing_from_the_partners_first_layer_A": 2.39}], "pairs_across_the_interface": {"Al-O": {"shortest_A": 1.72, "within_2.24_A": {"pairs_per_nm2": 14.4, "mean_A": 1.88}}, "Al-Si": {"shortest_A": 2.82}, "Ni-O": {"shortest_A": 2.18, "within_2.28_A": {"pairs_per_nm2": 1.1, "mean_A": 2.21}}, "Ni-Si": {"shortest_A": 3.21}}, "work_of_separation_J_m2": 5.68, "parted_face": "The faces keep the interface's own arrangement or number of atoms, so they aren't both perfect.", "work_of_adhesion_against_a_perfect_face_J_m2": 5.0, "work_of_parting_one_layer_within_the_wire_J_m2": 3.37, "bonds_that_the_partners_bare_face_formed_A": {"O-O": [1.44, 1.61, 1.61, 1.61, 1.61, 1.62, 1.62]}, "partner": "Every layer of it has distorted, by 0.31 to 1.19 Å.", "found_by": "learned potentials' searches over translations and the number of the wire's formula units, with the lowest forms relaxed in r²SCAN. The orientation and termination were chosen, and the interface was kept sharp.", "antisites": "The clean interface already has Ni on sites of the crystal's Al (1.3 to 1.6 Å from the plane). Sites here are named by their atoms in the clean cell. So a guest or vacancy in such an atom's place is really on the other sublattice, and its binding includes that antisite's removal, while the other element in its place restores the crystal's order."}, "doubts": ["Some of these results are doubtful; see the notes after them."], "in_the_perfect_crystal": [{"defect": "Ti in place of Ni, with one Ni vacancy", "searched": {"PET-MAD": {"starts": 20, "forms": 4, "paths": 14}, "r²SCAN": {"forms": 2, "paths": 2}}, "forms": [{"form": "A", "Ti": {"neighbours_A": {"Al": [2.6, 2.6, 2.61, 2.61, 2.61, 2.61, 2.62, 2.62], "Ni": [2.79, 2.79, 2.8, 2.81, 2.84, 2.85]}, "next_atom_beyond_those_A": 4.03, "Voronoi_volume_A3": 13.0, "from_the_nearest_Ni_site_A": 0.03, "Bader_charge_e": 0.93, "moment_muB": 0.74}, "emptiest_Ni_site_before_it_was_emptied": {"neighbours_A": {"Al": [2.48, 2.48, 2.48, 2.48, 2.48, 2.48, 2.48, 2.48], "Ni": [2.86, 2.86, 2.86, 2.86, 2.86, 2.86]}, "next_atom_beyond_those_A": 4.05, "Voronoi_volume_A3": 11.7}, "nearest_atom_to_that_site_now_A": 2.34, "Ti_to_that_A": 4.02, "over_the_lowest_form_eV": {"r²SCAN": 0.0}}, {"form": "B", "Ti": {"neighbours_A": {"Al": [2.58, 2.58, 2.58, 2.58, 2.62, 2.63, 2.63, 2.63], "Ni": [2.72, 2.78, 2.78, 2.79, 2.79]}, "next_atom_beyond_those_A": 4.0, "Voronoi_volume_A3": 13.0, "from_the_nearest_Ni_site_A": 0.12, "Bader_charge_e": 0.84, "moment_muB": 0.58}, "emptiest_Ni_site_before_it_was_emptied": {"neighbours_A": {"Al": [2.48, 2.48, 2.48, 2.48, 2.48, 2.48, 2.48, 2.48], "Ni": [2.86, 2.86, 2.86, 2.86, 2.86, 2.86]}, "next_atom_beyond_those_A": 4.05, "Voronoi_volume_A3": 11.7}, "nearest_atom_to_that_site_now_A": 2.42, "Ti_to_that_A": 2.99, "over_the_lowest_form_eV": {"r²SCAN": 0.55}}], "main_hops": [{"hop": 1, "between_forms": ["B", "B"], "atoms_that_move_A": [["Ti", 3.11]], "Ti_at_the_top": {"neighbours_A": {"Al": [2.44, 2.44, 2.44, 2.44]}, "next_atom_beyond_those_A": 3.17, "Voronoi_volume_A3": 16.7}, "top_over_its_two_ends_eV": {"r²SCAN": [1.26, 1.26]}, "top_over_the_lowest_form_eV": {"r²SCAN": 1.81}}, {"hop": 2, "between_forms": ["A", "B"], "atoms_that_move_A": [["Ni", 2.97]], "Ni_at_the_top": {"neighbours_A": {"Al": [2.18, 2.21, 2.33, 2.37]}, "next_atom_beyond_those_A": 2.84, "Voronoi_volume_A3": 15.3, "moment_muB": 0.06}, "top_over_its_two_ends_eV": {"r²SCAN": [2.87, 2.32]}, "top_over_the_lowest_form_eV": {"r²SCAN": 2.87}}], "lowest_route_in_any_direction": {"hops_in_a_repeat": 5, "repeat_A": 2.86, "highest_hop": 2, "migration_barrier_eV": {"r²SCAN": 2.87, "PBEsol": 2.73, "RPBE": 2.47}}}], "at_the_interface": [{"defect": "Ti in place of Ni, with one Ni vacancy", "searched": {"PET-MAD": {"starts": 292, "forms": 350, "paths": 316}, "r²SCAN": {"forms": 62, "paths": 25, "further_tops_looked_at": 9}}, "forms": [{"form": "A", "Ti": {"height_A": -0.87, "neighbours_A": {"O": [2.02, 2.24], "Ni": [2.3]}, "next_atom_beyond_those_A": 2.7, "Voronoi_volume_A3": 13.2, "from_the_nearest_Ni_site_A": 0.56, "Bader_charge_e": 1.36, "moment_muB": 0.36}, "emptiest_Ni_site_before_it_was_emptied": {"height_A": -1.55, "neighbours_A": {"Al": [2.29, 2.31, 2.48, 2.52, 2.61], "Ni": [2.48, 2.59, 2.74]}, "next_atom_beyond_those_A": 2.88, "Voronoi_volume_A3": 14.7}, "nearest_atom_to_that_site_now_A": 2.12, "Ti_to_that_A": 8.16, "over_the_lowest_form_eV": {"r²SCAN": 0.0}}, {"form": "B", "Ti": {"height_A": -0.74, "neighbours_A": {"O": [2.11, 2.23], "Ni": [2.33]}, "next_atom_beyond_those_A": 2.7, "Voronoi_volume_A3": 14.5, "from_the_nearest_Ni_site_A": 0.79}, "emptiest_Ni_site_before_it_was_emptied": {"height_A": -3.37, "neighbours_A": {"Ni": [2.42, 2.78, 2.79, 2.8, 2.81, 2.82, 2.94], "Al": [2.43, 2.44, 2.46, 2.46, 2.5, 2.51, 2.66]}, "next_atom_beyond_those_A": 3.95, "Voronoi_volume_A3": 11.6}, "nearest_atom_to_that_site_now_A": 2.23, "Ti_to_that_A": 3.4, "host_atoms_well_off_their_sites": 1, "over_the_lowest_form_eV": {"r²SCAN": 2.27}}, {"form": "C", "Ti": {"height_A": -3.01, "neighbours_A": {"Ni": [2.42, 2.52, 2.72, 3.02, 3.05, 3.07], "Al": [2.6, 2.61, 2.66, 2.68, 2.7, 2.7, 2.75, 2.78]}, "next_atom_beyond_those_A": 3.54, "Voronoi_volume_A3": 13.3, "from_the_nearest_Ni_site_A": 0.16, "Bader_charge_e": 1.1}, "emptiest_Ni_site_before_it_was_emptied": {"height_A": -1.44, "neighbours_A": {"Al": [2.34, 2.37, 2.47, 2.5, 2.51, 2.83], "Ni": [2.5, 2.7, 2.8, 2.86]}, "next_atom_beyond_those_A": 2.96, "Voronoi_volume_A3": 13.8}, "nearest_atom_to_that_site_now_A": 2.14, "Ti_to_that_A": 3.94, "over_the_lowest_form_eV": {"r²SCAN": 2.5}}, {"form": "D", "Ti": {"height_A": -2.99, "neighbours_A": {"Ni": [2.28, 2.42, 2.88, 2.9, 2.97, 3.02], "Al": [2.6, 2.63, 2.64, 2.65, 2.72, 2.76, 2.77]}, "next_atom_beyond_those_A": 3.77, "Voronoi_volume_A3": 13.5, "from_the_nearest_Ni_site_A": 0.39, "Bader_charge_e": 1.0}, "emptiest_Ni_site_before_it_was_emptied": {"height_A": -1.44, "neighbours_A": {"Al": [2.34, 2.37, 2.47, 2.5, 2.51, 2.83], "Ni": [2.5, 2.7, 2.8, 2.86]}, "next_atom_beyond_those_A": 2.96, "Voronoi_volume_A3": 13.8}, "nearest_atom_to_that_site_now_A": 2.29, "Ti_to_that_A": 2.56, "over_the_lowest_form_eV": {"r²SCAN": 2.52}}, {"form": "E", "Ti": {"height_A": -3.11, "neighbours_A": {"Ni": [2.35, 2.65, 2.83, 3.03, 3.06], "Al": [2.58, 2.63, 2.64, 2.65, 2.69, 2.72, 2.74, 2.75]}, "next_atom_beyond_those_A": 3.52, "Voronoi_volume_A3": 13.6, "from_the_nearest_Ni_site_A": 0.25}, "emptiest_Ni_site_before_it_was_emptied": {"height_A": -1.4, "neighbours_A": {"O": [2.35], "Al": [2.37, 2.37, 2.38, 2.6, 2.6], "Ni": [2.45, 2.75, 2.78, 2.79, 2.86]}, "next_atom_beyond_those_A": 3.35, "Voronoi_volume_A3": 13.6}, "nearest_atom_to_that_site_now_A": 2.21, "Ti_to_that_A": 2.95, "over_the_lowest_form_eV": {"r²SCAN": 2.71}}], "main_hops": [{"hop": 1, "between_forms": ["B", "D"], "atoms_that_move_A": [["Ti", 3.12]], "Ti_at_the_top": {"height_A": -1.67, "neighbours_A": {"Ni": [2.23, 2.88, 2.89], "Al": [2.52, 2.59, 2.62, 2.9]}, "next_atom_beyond_those_A": 3.03, "Voronoi_volume_A3": 17.4, "moment_muB": 0.88}, "top_over_its_two_ends_eV": {"r²SCAN": [1.71, 1.46]}, "top_over_the_lowest_form_eV": {"r²SCAN": 3.98}}, {"hop": 2, "between_forms": ["E", "C"], "atoms_that_move_A": [["Ni", 3.13]], "Ni_at_the_top": {"height_A": -1.17, "neighbours_A": {"Al": [2.25, 2.33, 2.84], "O": [2.3], "Ni": [2.49, 2.76], "Ti": [2.72]}, "next_atom_beyond_those_A": 2.86, "Voronoi_volume_A3": 16.1, "moment_muB": 0.05}, "top_over_its_two_ends_eV": {"r²SCAN": [1.44, 1.64]}, "top_over_the_lowest_form_eV": {"r²SCAN": 4.15}}], "lowest_route_along_[001]": {"hops_in_a_repeat": 49, "repeat_A": {"[001]": 8.59, "[1-10]": 20.25}, "highest_hop": 2, "migration_barrier_eV": {"r²SCAN": 4.15, "PBEsol": 4.1, "RPBE": 3.59}}, "lowest_route_along_[1-10]": {"hops_in_a_repeat": 49, "repeat_A": {"[001]": 8.59, "[1-10]": 20.25}, "highest_hop": 2, "migration_barrier_eV": {"r²SCAN": 4.15, "PBEsol": 4.1, "RPBE": 3.59}}}], "result": {"in the perfect crystal": {"migration_barrier_eV": {"r²SCAN": 2.87, "PBEsol": 2.73, "RPBE": 2.47}}, "along [001]": {"migration_barrier_eV": {"r²SCAN": 4.15, "PBEsol": 4.1, "RPBE": 3.59}}, "along [1-10]": {"migration_barrier_eV": {"r²SCAN": 4.15, "PBEsol": 4.1, "RPBE": 3.59}}, "segregation_energy_eV_negative_if_bound": {"r²SCAN": -3.96, "PBEsol": -3.8, "RPBE": -3.51}, "easiest_top_over_the_lowest_state_in_the_perfect_crystal_eV": {"r²SCAN": 0.19, "PBEsol": 0.31, "RPBE": 0.08}, "easiest_direction_less_the_perfect_crystal_eV": {"r²SCAN": 1.28, "PBEsol": 1.37, "RPBE": 1.12}, "agreement": "The methods agree on the sign. In r²SCAN, PBEsol and RPBE the migration barrier is higher along the interface. They span 0.25 eV, or 18% of the largest.", "with_the_segregation_energy_counted": {"about": "That difference plus the segregation energy is the change in the activation energy of the flux that this defect carries, while it's dilute and in equilibrium with the perfect crystal. A strongly bound one soon fills its sites, and then gains less. Another defect may carry more.", "easiest_direction_less_the_perfect_crystal_eV": {"r²SCAN": -2.68, "PBEsol": -2.43, "RPBE": -2.39}, "agreement": "The methods agree on the sign. In r²SCAN, PBEsol and RPBE that flux has a lower activation energy along the interface. They span 0.29 eV, or 11% of the largest."}, "log10_rates": {"about": "The common logarithm of (kT/h) exp(−E/kT), per second, with that migration barrier as E. The prefactor is assumed, and entropies and correlation are left out, so it may be off by a few powers of ten. It's for a defect that is already there.", "at_100_C": {"easiest direction": {"r²SCAN": -43.2, "PBEsol": -42.5, "RPBE": -35.6, "spread": 7.6}, "perfect crystal": {"r²SCAN": -25.9, "PBEsol": -24.0, "RPBE": -20.5, "spread": 5.4}}, "at_400_C": {"easiest direction": {"r²SCAN": -17.9, "PBEsol": -17.5, "RPBE": -13.7, "spread": 4.2}, "perfect crystal": {"r²SCAN": -8.3, "PBEsol": -7.3, "RPBE": -5.3, "spread": 3.0}}}}, "structures": {"of": "Ti in place of Ni, with one Ni vacancy, at the interface, relaxed in r²SCAN", "cell_A": [[8.5906, 0.0, 0.0], [0.0, 20.2483, 0.0], [-0.2055, -1.1179, 22.9978]], "interface_at_z_A": 11.5, "symbols": "Al Al Al Al Al Al Al Al Al Al Al Al Al Al Al Si Si Si Si Si Si Si Si O O O O O O O O O O O O O O O O Ni Ni Ni Ni Ni Ni Ni Ni Ni Ni Ni Ni Ni Ni Ni Al Al Al Al Al Al Al Al Al Al Al Al Al Al Al Al Al Al Al Al Al Al Al Al Al Al Al Al Al Al Al Al Al Al Al Al Al Al Al Al Al Al Al Al Al Al Al Al Al Al Al Al Al Al Al Al Al Al Al Al Al Al Al Al Al Al Al Al Al Al Al Al Al Al Al O O O O O O O O O O O O O O O O Si Si Si Si Si Si Si Si O O O O O O O O O O O O O O O O Si Si Si Si Si Si Si Si O O O O O O O O O O O O O O O O Si Si Si Si Si Si Si Si O O O O O O O O O O O O O O O O Si Si Si Si Si Si Si Si O O O O O O O O O O O O O O O O Al Al Ni Ni Ni Ni Ni Ni Ni Ni Ni Ni Ni Ni Ni Ni Ni Ni Ni Ni Ni Ni Ni Ni Ni Ni Ni Ni Ni Ni Ni Ni Ni Ni Ni Ni Ni Ni Ni Ni Ni Ni Ni Ni Ni Ni Ni Ni Ni Ni Ni Ni Ni Ni Ni Ni Ni Ni Ni Ni Ni Ni Ni Ni Ni Ni Ni Ni Ni Ni Ni Ni Ni Ni Ni Ni Ni Ti", "lowest_form_A": [[0.32, 1.73, 0.01], [-0.1, 4.44, 22.55], [0.33, 8.46, 22.94], [0.19, 12.48, 23.0], [0.07, 16.78, 22.88], [2.83, 0.67, 22.97], [3.29, 5.0, 22.6], [2.36, 9.73, 21.54], [2.89, 12.56, 22.99], [3.01, 16.68, 22.89], [5.64, 0.66, 22.92], [6.07, 5.73, 0.18], [5.98, 9.55, 0.02], [5.87, 12.32, 22.56], [5.81, 16.92, 22.61], [6.15, -0.82, 20.42], [6.05, 14.71, 20.44], [5.92, 9.85, 20.38], [5.83, 4.63, 20.53], [1.69, 17.09, 20.41], [1.72, 12.2, 20.11], [1.8, 7.1, 20.4], [1.35, 2.23, 20.61], [6.41, 18.18, 21.43], [6.56, 13.49, 21.38], [6.09, 8.53, 21.29], [6.87, 3.85, 21.57], [2.34, 15.92, 21.35], [2.2, 10.68, 20.13], [2.33, 6.0, 21.45], [1.42, 0.97, 21.67], [5.23, 15.69, 21.45], [5.42, 11.06, 21.35], [4.89, 5.3, 21.72], [5.48, 0.41, 21.19], [1.46, 12.82, 21.64], [1.16, 8.38, 21.2], [1.01, 3.58, 21.42], [0.73, 17.83, 21.5], [7.41, 20.07, 0.19], [7.31, 3.6, 0.29], [7.67, 7.64, 0.39], [7.73, 11.6, 0.33], [7.57, 15.77, 0.08], [1.77, 19.88, 0.2], [2.13, 4.27, 0.26], [1.57, 7.4, 0.3], [1.76, 11.62, 0.53], [1.49, 14.75, 22.98], [4.41, 19.92, 0.24], [4.51, 3.78, 0.38], [3.17, 9.55, 0.44], [4.38, 11.6, 0.14], [4.62, 15.63, 0.08], [0.36, 3.66, 2.04], [0.38, 7.7, 2.26], [0.28, 11.73, 2.32], [0.33, 15.74, 1.97], [0.27, 19.82, 2.04], [3.12, 3.6, 2.25], [3.2, 7.74, 2.04], [3.27, 11.7, 2.25], [3.18, 15.75, 1.95], [3.13, 19.82, 2.12], [6.01, 3.66, 2.2], [6.01, 7.65, 2.07], [6.05, 11.72, 2.07], [6.06, 15.76, 1.98], [6.0, 19.86, 2.06], [0.32, 5.65, 4.14], [0.28, 9.71, 4.2], [0.3, 13.76, 4.14], [0.27, 17.77, 3.92], [0.28, 1.6, 4.08], [3.18, 5.65, 4.16], [3.22, 9.71, 4.18], [3.21, 13.75, 4.11], [3.19, 17.77, 3.94], [3.15, 1.59, 4.13], [6.04, 5.64, 4.1], [6.07, 9.7, 4.14], [6.04, 13.76, 4.07], [6.04, 17.79, 3.97], [6.04, 1.6, 4.1], [0.32, 7.69, 6.12], [0.29, 11.74, 6.26], [0.36, 15.76, 6.05], [0.3, 19.82, 6.1], [0.3, 3.64, 6.22], [3.21, 7.67, 6.13], [3.22, 11.74, 6.22], [3.13, 15.75, 6.04], [3.14, 19.83, 6.07], [3.14, 3.62, 6.16], [6.02, 7.66, 6.1], [6.06, 11.76, 6.26], [6.04, 15.76, 6.07], [6.04, 19.81, 6.08], [6.08, 3.61, 6.2], [0.29, 9.69, 8.11], [0.28, 13.72, 8.33], [0.37, 17.79, 7.94], [0.3, 1.57, 8.22], [0.33, 5.71, 8.16], [3.21, 9.71, 8.1], [3.24, 13.73, 8.21], [3.07, 17.78, 7.94], [3.17, 1.58, 8.07], [3.19, 5.65, 8.14], [6.05, 9.7, 8.15], [6.04, 13.86, 8.36], [6.04, 17.77, 7.99], [6.04, 1.54, 8.13], [6.12, 5.61, 8.14], [0.32, 11.67, 10.32], [0.22, 15.88, 10.26], [0.17, -0.37, 10.35], [0.48, 3.34, 10.53], [1.01, 8.69, 11.89], [3.25, 11.6, 10.36], [3.29, 15.81, 10.36], [3.31, -0.52, 10.49], [3.25, 3.62, 10.48], [3.09, 7.65, 10.43], [6.02, 11.52, 10.62], [6.02, 17.55, 11.63], [5.54, 0.91, 12.07], [5.95, 3.56, 10.1], [6.0, 7.75, 10.18], [4.64, 17.16, 12.68], [4.59, 12.32, 11.64], [4.8, 6.85, 13.15], [4.45, 1.7, 13.16], [0.1, 15.29, 11.93], [0.35, 9.67, 13.12], [0.36, 4.47, 12.02], [0.33, -0.42, 12.35], [7.26, 17.38, 12.85], [7.59, 11.67, 11.74], [6.99, 5.8, 12.53], [7.1, 1.45, 12.66], [3.15, 14.5, 11.64], [2.65, 8.05, 12.32], [3.55, 4.11, 12.27], [2.92, 19.18, 12.53], [8.19, 16.15, 13.17], [8.04, 10.98, 13.21], [8.3, 5.24, 13.31], [8.27, 0.66, 13.4], [3.94, 13.48, 12.65], [3.7, 7.88, 13.57], [3.97, 3.15, 13.52], [4.03, 18.41, 13.43], [5.24, 19.5, 13.74], [5.1, 14.26, 13.48], [4.37, 9.3, 14.0], [5.24, 4.19, 13.93], [1.0, 17.16, 13.64], [0.32, 12.13, 13.95], [0.59, 6.46, 13.94], [0.76, 1.74, 13.95], [7.55, 15.17, 14.3], [6.67, 10.55, 13.94], [7.76, 4.37, 14.57], [7.65, -0.15, 14.67], [2.92, 12.7, 13.69], [2.93, 7.26, 14.85], [2.91, 3.08, 14.72], [3.29, 17.9, 14.78], [6.15, -0.59, 15.1], [6.08, 14.59, 14.75], [5.67, 9.7, 14.87], [6.28, 4.37, 15.22], [1.81, 17.35, 15.1], [1.75, 12.2, 14.73], [1.43, 6.93, 15.27], [1.71, 2.1, 15.21], [6.14, 18.25, 15.86], [6.25, 13.19, 15.54], [6.31, 8.37, 15.55], [6.1, 3.1, 16.16], [1.72, 15.89, 15.7], [2.0, 10.76, 15.44], [1.46, 5.68, 16.29], [2.19, 0.69, 15.81], [5.45, 15.69, 15.77], [5.27, 10.73, 16.05], [5.91, 5.75, 15.94], [5.45, 0.54, 16.0], [1.61, 13.29, 15.91], [0.89, 8.32, 15.92], [0.98, 2.98, 16.36], [1.14, 18.47, 16.04], [5.76, 16.95, 16.74], [5.71, 12.15, 16.66], [6.08, 7.2, 16.66], [5.64, 1.79, 16.99], [1.59, 14.66, 16.73], [1.52, 9.68, 16.57], [1.24, 4.36, 17.18], [1.69, -0.46, 16.83], [4.42, 17.21, 17.61], [4.38, 12.7, 17.37], [4.76, 7.52, 17.54], [4.22, 2.13, 17.69], [0.2, 14.78, 17.55], [0.35, 10.31, 17.49], [-0.14, 4.62, 18.0], [0.45, 0.08, 17.68], [7.06, 16.72, 17.67], [6.9, 11.97, 17.73], [7.38, 7.06, 17.61], [6.77, 1.44, 18.06], [2.88, 14.8, 17.69], [2.82, 9.29, 17.45], [2.57, 4.17, 18.11], [2.97, -0.85, 17.73], [8.14, 15.89, 18.53], [8.04, 11.17, 18.53], [7.94, 6.0, 18.69], [8.05, 0.75, 18.75], [3.84, 13.75, 18.45], [3.86, 8.54, 18.42], [3.61, 3.13, 18.8], [3.87, 18.38, 18.59], [5.2, 19.08, 19.15], [5.12, 14.42, 19.16], [4.82, 9.59, 19.2], [4.88, 3.85, 19.51], [0.8, 16.76, 19.09], [0.36, 12.3, 19.25], [0.63, 6.57, 19.44], [0.22, 1.95, 19.51], [7.42, 15.32, 19.84], [7.33, 10.22, 19.63], [6.72, 5.68, 19.7], [7.59, -0.39, 19.78], [2.93, 13.09, 19.59], [3.04, 7.67, 19.53], [2.8, 2.29, 19.9], [2.96, 17.9, 19.83], [5.17, 5.4, 12.33], [1.35, 18.35, 12.18], [7.42, 1.65, 2.0], [7.56, 5.66, 2.06], [7.48, 9.66, 2.04], [7.43, 13.74, 1.93], [7.38, 17.81, 1.78], [1.72, 1.56, 2.06], [1.77, 5.7, 2.18], [1.69, 9.73, 2.3], [1.76, 13.71, 2.11], [1.74, 17.77, 1.9], [4.57, 1.61, 2.07], [4.5, 5.68, 2.06], [4.73, 9.72, 2.18], [4.7, 13.73, 1.84], [4.66, 17.8, 1.84], [7.49, 3.63, 4.13], [7.44, 7.66, 4.09], [7.43, 11.76, 4.23], [7.46, 15.76, 4.0], [7.46, 19.81, 4.06], [1.68, 3.62, 4.18], [1.81, 7.69, 4.15], [1.77, 11.73, 4.25], [1.75, 15.76, 3.96], [1.69, 19.82, 4.07], [4.61, 3.61, 4.16], [4.61, 7.66, 4.06], [4.67, 11.74, 4.21], [4.62, 15.77, 3.99], [4.61, 19.81, 4.06], [7.48, 5.66, 6.13], [7.44, 9.7, 6.16], [7.48, 13.76, 6.24], [7.49, 17.77, 5.98], [7.49, 1.59, 6.17], [1.74, 5.68, 6.16], [1.76, 9.72, 6.16], [1.73, 13.71, 6.24], [1.72, 17.82, 5.87], [1.68, 1.6, 6.16], [4.63, 5.61, 6.16], [4.65, 9.71, 6.17], [4.64, 13.76, 6.18], [4.58, 17.8, 6.01], [4.62, 1.61, 6.12], [7.42, 7.66, 8.05], [7.37, 11.76, 8.4], [7.61, 15.79, 8.03], [7.48, 19.81, 8.13], [7.62, 3.65, 8.37], [1.81, 7.7, 8.12], [1.79, 11.77, 8.24], [1.76, 15.66, 8.33], [1.74, 19.83, 8.2], [1.75, 3.62, 8.27], [4.6, 7.65, 8.13], [4.66, 11.75, 8.3], [4.47, 15.78, 8.03], [4.55, 19.78, 8.06], [4.54, 3.61, 8.16], [7.54, 9.56, 10.01], [7.53, 17.86, 9.79], [7.35, 1.59, 10.11], [0.26, 7.56, 10.03], [1.75, 9.74, 9.93], [1.88, 13.62, 10.16], [1.69, 17.81, 9.95], [1.9, 1.5, 10.03], [1.79, 5.59, 10.01], [4.59, 9.63, 9.99], [6.04, 15.94, 9.78], [5.92, 19.71, 10.17], [4.56, 1.55, 9.98], [4.71, 5.7, 10.0], [4.5, 17.77, 9.76], [7.67, 5.68, 10.63]], "top_of_the_easiest_route_A": [[0.32, 1.73, 0.01], [-0.1, 4.44, 22.55], [0.33, 8.46, 22.94], [0.19, 12.48, 23.0], [0.07, 16.78, 22.88], [2.83, 0.67, 22.97], [3.29, 5.0, 22.6], [2.36, 9.73, 21.54], [2.89, 12.56, 22.99], [3.01, 16.68, 22.89], [5.64, 0.66, 22.92], [6.07, 5.73, 0.18], [5.98, 9.55, 0.02], [5.87, 12.32, 22.56], [5.81, 16.92, 22.61], [6.15, -0.82, 20.42], [6.05, 14.71, 20.44], [5.92, 9.85, 20.38], [5.83, 4.63, 20.53], [1.69, 17.09, 20.41], [1.72, 12.2, 20.11], [1.8, 7.1, 20.4], [1.35, 2.23, 20.61], [6.41, 18.18, 21.43], [6.56, 13.49, 21.38], [6.09, 8.53, 21.29], [6.87, 3.85, 21.57], [2.34, 15.92, 21.35], [2.2, 10.68, 20.13], [2.33, 6.0, 21.45], [1.42, 0.97, 21.67], [5.23, 15.69, 21.45], [5.42, 11.06, 21.35], [4.89, 5.3, 21.72], [5.48, 0.41, 21.19], [1.46, 12.82, 21.64], [1.16, 8.38, 21.2], [1.01, 3.58, 21.42], [0.73, 17.83, 21.5], [7.41, 20.07, 0.19], [7.31, 3.6, 0.29], [7.67, 7.64, 0.39], [7.73, 11.6, 0.33], [7.57, 15.77, 0.08], [1.77, 19.88, 0.2], [2.13, 4.27, 0.26], [1.57, 7.4, 0.3], [1.76, 11.62, 0.53], [1.49, 14.75, 22.98], [4.41, 19.92, 0.24], [4.51, 3.78, 0.38], [3.17, 9.55, 0.44], [4.38, 11.6, 0.14], [4.62, 15.63, 0.08], [0.37, 3.66, 2.02], [0.37, 7.72, 2.26], [0.28, 11.73, 2.33], [0.32, 15.74, 1.97], [0.27, 19.83, 2.03], [3.12, 3.6, 2.24], [3.2, 7.74, 2.04], [3.27, 11.7, 2.25], [3.17, 15.75, 1.94], [3.12, 19.82, 2.11], [6.0, 3.67, 2.19], [6.01, 7.66, 2.08], [6.05, 11.72, 2.09], [6.06, 15.77, 1.98], [6.0, 19.87, 2.05], [0.32, 5.66, 4.13], [0.3, 9.72, 4.22], [0.28, 13.77, 4.11], [0.26, 17.78, 3.91], [0.28, 1.61, 4.06], [3.17, 5.65, 4.14], [3.21, 9.71, 4.18], [3.22, 13.76, 4.05], [3.18, 17.79, 3.93], [3.14, 1.59, 4.11], [6.04, 5.65, 4.08], [6.07, 9.71, 4.17], [6.03, 13.75, 4.06], [6.04, 17.8, 3.95], [6.04, 1.61, 4.08], [0.33, 7.67, 6.14], [0.34, 11.76, 6.3], [0.36, 15.79, 6.06], [0.29, 19.83, 6.08], [0.31, 3.65, 6.19], [3.22, 7.66, 6.13], [3.16, 11.75, 6.29], [3.14, 15.81, 6.02], [3.13, 19.86, 6.04], [3.12, 3.63, 6.14], [6.01, 7.67, 6.07], [6.04, 11.77, 6.25], [6.02, 15.79, 6.04], [6.05, 19.84, 6.03], [6.08, 3.63, 6.14], [0.37, 9.52, 8.16], [0.47, 13.89, 8.19], [0.36, 17.83, 7.99], [0.29, 1.65, 8.18], [0.3, 5.72, 8.22], [3.14, 9.74, 8.33], [3.18, 13.78, 8.19], [3.07, 17.9, 7.93], [3.13, 1.63, 8.05], [3.2, 5.65, 8.11], [6.04, 9.63, 8.07], [5.85, 13.95, 8.18], [6.05, 17.82, 7.91], [6.06, 1.59, 8.08], [6.06, 5.65, 8.07], [0.25, 12.38, 10.87], [0.26, 15.99, 10.28], [0.09, -0.31, 10.34], [0.39, 3.71, 10.58], [0.9, 7.99, 12.09], [3.3, 11.77, 10.39], [3.4, 16.32, 11.01], [3.28, -0.34, 10.13], [3.25, 3.76, 10.45], [3.3, 7.84, 10.38], [6.04, 11.89, 10.94], [5.94, 17.73, 11.65], [5.59, 1.1, 11.93], [5.98, 3.68, 10.04], [6.23, 7.87, 10.19], [4.33, 17.22, 12.45], [4.48, 12.51, 11.74], [4.86, 6.84, 13.12], [4.44, 1.69, 13.1], [0.03, 15.41, 11.95], [0.37, 9.61, 12.57], [0.61, 4.25, 12.3], [0.19, -0.39, 12.28], [6.98, 17.3, 12.98], [7.4, 11.77, 12.16], [7.01, 5.64, 12.32], [7.08, 1.55, 12.73], [3.09, 14.73, 11.84], [2.74, 8.15, 12.21], [3.63, 4.13, 12.24], [2.64, 19.18, 13.09], [8.08, 16.18, 13.23], [8.12, 10.8, 13.26], [8.3, 5.23, 13.18], [8.2, 0.67, 13.41], [3.88, 13.65, 12.79], [3.8, 7.93, 13.47], [4.01, 3.15, 13.48], [3.86, 18.3, 13.58], [5.15, 19.25, 13.86], [5.08, 14.4, 13.56], [4.51, 9.32, 13.9], [5.29, 4.16, 13.93], [0.84, 17.19, 13.7], [0.51, 11.89, 13.96], [0.59, 6.68, 13.66], [0.77, 1.64, 13.97], [7.56, 15.12, 14.34], [7.04, 10.18, 14.25], [7.78, 4.64, 14.61], [7.57, -0.22, 14.63], [2.97, 12.81, 13.86], [2.92, 7.36, 14.71], [2.92, 3.06, 14.67], [3.31, 17.44, 14.85], [6.11, -0.68, 15.14], [6.1, 14.57, 14.82], [5.73, 9.58, 14.94], [6.3, 4.35, 15.22], [1.73, 17.26, 15.14], [1.83, 12.15, 14.83], [1.43, 6.99, 15.13], [1.73, 2.08, 15.18], [6.18, 18.22, 15.99], [6.23, 13.11, 15.5], [6.15, 8.18, 15.62], [6.26, 2.99, 16.06], [1.45, 15.84, 15.77], [2.15, 10.72, 15.53], [1.44, 5.69, 16.07], [2.25, 0.72, 15.87], [5.52, 15.62, 15.9], [5.27, 10.67, 16.04], [5.78, 5.59, 16.1], [5.41, 0.5, 15.99], [1.5, 13.2, 16.01], [0.87, 8.35, 15.82], [0.99, 3.01, 16.28], [1.2, 18.5, 16.01], [5.79, 16.92, 16.84], [5.72, 12.09, 16.65], [6.0, 7.05, 16.75], [5.68, 1.76, 16.94], [1.52, 14.6, 16.79], [1.56, 9.64, 16.6], [1.27, 4.39, 17.05], [1.74, -0.46, 16.84], [4.44, 17.15, 17.7], [4.4, 12.66, 17.37], [4.74, 7.39, 17.69], [4.29, 2.2, 17.64], [0.18, 14.66, 17.69], [0.39, 10.27, 17.51], [-0.07, 4.65, 17.93], [0.5, 0.06, 17.71], [7.1, 16.7, 17.75], [6.93, 11.92, 17.69], [7.38, 7.02, 17.61], [6.79, 1.38, 18.03], [2.89, 14.76, 17.63], [2.82, 9.15, 17.46], [2.62, 4.24, 17.98], [3.02, -0.87, 17.71], [8.16, 15.86, 18.6], [8.06, 11.14, 18.53], [7.97, 5.97, 18.68], [8.06, 0.73, 18.75], [3.85, 13.74, 18.43], [3.88, 8.5, 18.48], [3.62, 3.18, 18.73], [3.88, 18.37, 18.62], [5.21, 19.08, 19.16], [5.13, 14.41, 19.14], [4.84, 9.6, 19.18], [4.85, 3.9, 19.5], [0.84, 16.73, 19.08], [0.36, 12.28, 19.25], [0.67, 6.59, 19.4], [0.19, 1.94, 19.54], [7.44, 15.34, 19.92], [7.34, 10.2, 19.63], [6.78, 5.63, 19.7], [7.6, -0.41, 19.79], [2.92, 13.1, 19.56], [3.08, 7.7, 19.64], [2.76, 2.35, 19.82], [2.96, 17.93, 19.86], [5.22, 5.4, 12.27], [1.3, 18.45, 12.26], [7.42, 1.66, 1.99], [7.57, 5.66, 2.05], [7.48, 9.67, 2.05], [7.42, 13.74, 1.92], [7.37, 17.83, 1.76], [1.72, 1.56, 2.05], [1.76, 5.71, 2.17], [1.69, 9.74, 2.31], [1.75, 13.71, 2.09], [1.74, 17.77, 1.9], [4.57, 1.62, 2.06], [4.49, 5.68, 2.05], [4.73, 9.72, 2.19], [4.7, 13.74, 1.82], [4.66, 17.79, 1.83], [7.5, 3.64, 4.1], [7.45, 7.68, 4.11], [7.44, 11.76, 4.25], [7.45, 15.75, 4.02], [7.46, 19.82, 4.03], [1.68, 3.63, 4.16], [1.81, 7.69, 4.15], [1.77, 11.73, 4.27], [1.75, 15.76, 3.95], [1.68, 19.82, 4.05], [4.59, 3.62, 4.14], [4.6, 7.66, 4.05], [4.65, 11.72, 4.24], [4.62, 15.79, 3.98], [4.6, 19.82, 4.04], [7.49, 5.66, 6.12], [7.51, 9.74, 6.2], [7.49, 13.77, 6.24], [7.5, 17.78, 5.98], [7.49, 1.61, 6.12], [1.73, 5.67, 6.16], [1.8, 9.69, 6.21], [1.78, 13.79, 6.07], [1.71, 17.83, 5.88], [1.67, 1.6, 6.12], [4.62, 5.61, 6.11], [4.55, 9.71, 6.21], [4.55, 13.78, 6.13], [4.57, 17.85, 5.97], [4.61, 1.64, 6.1], [7.39, 7.62, 8.01], [7.57, 15.82, 8.05], [7.47, 19.85, 8.09], [7.55, 3.68, 8.24], [1.89, 7.67, 8.13], [1.65, 11.73, 8.57], [1.84, 15.83, 8.33], [1.67, 19.9, 8.18], [1.73, 3.7, 8.3], [4.61, 7.72, 8.15], [4.62, 11.75, 8.28], [4.47, 15.9, 8.0], [4.59, 19.87, 7.98], [4.56, 3.63, 8.09], [7.38, 13.94, 9.88], [7.43, 17.9, 9.78], [7.39, 1.73, 10.05], [0.24, 7.66, 9.93], [0.26, 10.12, 10.33], [1.94, 13.86, 10.21], [1.74, 17.92, 10.03], [1.79, 1.69, 10.01], [1.85, 5.82, 10.02], [4.85, 9.86, 10.0], [5.99, 15.96, 9.84], [5.93, 19.83, 10.14], [4.58, 1.7, 9.9], [4.68, 5.8, 9.95], [4.56, 17.89, 9.68], [7.34, 5.68, 10.12], [7.46, 11.76, 8.67]]}, "notes_on_the_results": {"doubts": ["For Ti in place of Ni, with one Ni vacancy, at the interface: its route along [001] passes a form with an atom on another element's site, and such routes weren't sought systematically.", "For Ti in place of Ni, with one Ni vacancy, at the interface: its route along [1-10] passes a form with an atom on another element's site, and such routes weren't sought systematically.", "At the interface a lone Ni vacancy's lowest route passes through antisites in r²SCAN. Those weren't sought systematically beside the guest, so the guest's barrier may be too high, and its values don't compare with that vacancy's."]}, "run_times": ["search for forms and paths on the learned potential PET-MAD, 2 runs (319 atoms): 66 to 38,971 s each on 16 vCPUs (AMD EPYC, AMD EPYC 9755).", "r²SCAN relaxations of forms, paths and saddles in the DFT code, 23 runs (319 atoms): 12 to 592 s each on one H100.", "force constants on the learned potential PET-MAD, from which DFT's optimiser starts, 17 runs (319 atoms): 125 to 1,672 s each on 8 vCPUs (AMD EPYC, AMD EPYC 9755, Intel Xeon).", "search for forms and paths on the learned potential PET-MAD, 13 runs (127 to 319 atoms): 3 to 15,862 s each on 8 vCPUs (AMD EPYC, AMD EPYC 9755, Intel Xeon).", "r²SCAN single point, with a search for lower electronic states, in the DFT code, 11 runs (127 to 319 atoms): 42 to 155 s each on one H100.", "PBEsol stresses of the perfect crystal, for its lattice, in the DFT code (2 atoms): 5 s on 16 vCPUs (AMD EPYC).", "PBEsol single point, with a search for lower electronic states, in the DFT code, 4 runs (127 to 319 atoms): 25 to 51 s each on one H100.", "RPBE stresses of the perfect crystal, for its lattice, in the DFT code (2 atoms): 7 s on 16 vCPUs (AMD EPYC).", "RPBE single point, with a search for lower electronic states, in the DFT code, 4 runs (127 to 319 atoms): 28 to 56 s each on one H100.", "r²SCAN single point, with a search for lower electronic states, in the DFT code, 2 runs (128 to 320 atoms): 32 to 96 s each on one H200.", "PBEsol single point, with a search for lower electronic states, in the DFT code, 2 runs (128 to 320 atoms): 19 to 37 s each on one H200.", "RPBE single point, with a search for lower electronic states, in the DFT code, 2 runs (128 to 320 atoms): 20 to 40 s each on one H200.", "r²SCAN relaxations of forms, paths and saddles in the DFT code, 4 runs (127 atoms): 350 to 708 s each on 8 vCPUs (AMD EPYC 9755)."]}